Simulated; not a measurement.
{"formula": "BaCu2GeSe4", "space_group": "P3_121", "property": "piezoelectric response", "method": {"name": "r²SCAN+rVV10, from the Berry phases and stresses of strained cells, the Born charges and the vibrations at Γ, at 0 K, with the response to a field in r²SCAN", "program": "dft", "known_error": "In our tests of r²SCAN on three crystals like wurtzite, d₃₃ was 2 to 20% from the measured one, and a soft crystal's coefficients, or those whose electrons' and atoms' parts largely cancel, can be much further off."}, "notes": ["The coefficients are the independent ones of one domain, in Voigt's notation, with x along a and y in the plane of a and b. e is for a held strain, and d for a free crystal. Both change sign in the inverted crystal.", "The remaining notes are on the crystal's structure and ground state.", "r²SCAN+rVV10 puts Cu's and Ag's filled d levels too high, so such a compound's gap is typically 0.6 to 1.1 eV too narrow, and can close."], "caution": "Some of these results are doubtful; see the notes after them.", "structure": {"cell": {"a": 6.493, "c": 16.159}, "sites": [["Ba", "3a", 0.4508, 0, "1/3"], ["Cu", "6c", 0.0752, 0.4289, 0.4217], ["Ge", "3b", 0.2866, 0, "5/6"], ["Se", "6c", 0.0372, 0.5317, 0.0517], ["Se", "6c", 0.1054, 0.7706, 0.4965]], "relaxed_in": "r²SCAN+rVV10", "starting_structure": "a calculated one from the Materials Project"}, "values": {"largest_longitudinal_e_C_per_m2": 0.04, "largest_longitudinal_d_pC_per_N": 0.7, "largest_shear_d_pC_per_N": 1.6, "size_of_hydrostatic_d_pC_per_N": 0.0, "largest_longitudinal_g_mV_m_per_N": 6.9, "largest_thickness_coupling_k2_percent": 0.0, "largest_shear_thickness_coupling_k2_percent": 0.1, "largest_clamped_film_e31f_C_per_m2": 0.07, "largest_harvesting_figure_GPa": 0.04, "e_C_per_m2": {"e11": 0.04, "e14": -0.02}, "d_pC_per_N": {"d11": 0.7, "d14": -0.9}, "elastic_constants_GPa": {"C11": 88.1, "C12": 33.3, "C13": 36.8, "C33": 93.7, "C44": 27.1, "C14": 0.5}}, "ground_state": {"method": "r²SCAN+rVV10", "program": "dft", "energy_above_hull_meV_per_atom": 10, "magnetic_order": "none"}, "notes_on_the_results": {"notes": ["The longitudinal e is largest in size along a, at +0.04 C/m². Of that, −0.30 comes from the electrons with the atoms held, and +0.34 from the atoms' shifts.", "A plate's most nearly longitudinal thickness vibration has a coupling k² of under 0.1%, however the plate is cut. A shear thickness vibration's k² is up to 0.1%, with the normal along (x, y, z) = (0.00, −0.96, 0.28). Its motion is along (x, y, z) = (1.00, 0.00, 0.00), with an e of 0.04 C/m² in size and a stiffness at zero field of 27.1 GPa. The static permittivity along that normal is 11.9.", "In a film that its substrate holds in the plane, the transverse coefficient e₃₁,f, which is the charge on its faces for a stretch in the plane, is up to 0.07 C/m² in size, with the film's normal along a. With that normal, e₃₁,f is −0.07 C/m² for a stretch along (x, y, z) = (0.00, 0.90, 0.44), against 0.00 for one across that. Of the −0.07, +0.32 comes from the electrons with the atoms held, and −0.39 from the atoms' shifts. The harvesting figure e₃₁,f²/ε is under 0.1 GPa.", "In size, the largest longitudinal d is 0.7 pC/N, along a. The largest voltage coefficient g of a plate with electrodes on its faces, which is d over the free crystal's permittivity, both along its normal, is 6.9 mV m/N, along a. The largest shear coefficient of any cut is 1.6 pC/N in size, with the field along (x, y, z) = (0.00, −0.96, 0.28), and the shear in a plane that contains the field. The crystal isn't polar, so an equal pressure on all sides gives no polarisation.", "No total e here reaches 0.1 C/m², and two programs' values can differ by 0.02 C/m², so e and the figures that follow from it are rough."]}, "run_times": {"this_property": ["r²SCAN+rVV10 finite-difference Γ-point phonons with their ground state (24 atoms, 50 k-points): 19 s on one H100 GPU.", "r²SCAN DFPT permittivity and Born charges with their ground state (24 atoms, 50 k-points, 147-point k-mesh for the density and further k-points of its own for the field's response): 13 s on one H100 GPU.", "r²SCAN+rVV10 single point with Berry-phase polarisation, 3 runs (24 atoms, 147 k-points): 3.8 to 9.2 min each on 16 vCPUs (AMD EPYC), summing to 18 min.", "r²SCAN+rVV10 single point with Berry-phase polarisation, 2 runs (24 atoms, 147 k-points): 33 s each on one H100 GPU.", "Together these used 4.9 vCPU-hours and 98 s of an H100."]}}